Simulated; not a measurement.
{"material": "amorphous SiO₂/largely crystalline HfO₂ with an oxide layer of 75% P and 25% Ba", "family": "dipole layers between amorphous silica and largely crystalline hafnia", "design": {"dopant": "P", "codopant": "Ba", "share": 25}, "added_cations_1e14_per_cm2": {"Ba": 1.81, "P": 5.44}, "method": "Learned potentials made this structure. NEP89 quenched the two films, and PET-MAD relaxed them, and then, with every mass set to 25 u, melted the middle of the stack at 5000 K, held it at 3200 K for 4.5 ps, cooled it to 1400 K in 9 ps and then to 100 K, and relaxed it. r²SCAN at 500 eV (PAW, Γ point, dipole correction) then relaxed it for up to 12 steps, towards 0.12 eV/Å. Atoms tagged 0 stayed where the potentials put them, and those tagged 2 moved as one body. The undoped stacks' and crystalline oxides' values were calculated beforehand in the DFT code, with the same PAW files. A threshold shift is the vacuum step of a blank, which is the same stack with a layer of HfO₂, less this stack's. In trials with P alone, no chain of bonds joined the silica to the hafnia in 3 of 16 cells. The shift of such a cell is that of two separate faces with the oxide between them, and not of a bonded gate stack.", "check_against_measurements": "This method missed its check: for six elements, differences between mean shifts were 0.32 V off, where 0.25 was allowed and predicting no change gives 0.44. That supports a large change's direction, and not its size. The other quantities are unchecked. No measured shift was compared for Ba. No measured shift was compared for P.", "limits": "There is no silicon channel, gate metal or fixed charge, and the layer was put at the interface by hand. The potentials have no explicit long-range electrostatics. PET-MAD's energies favour large dipoles more than r²SCAN's do, so it probably exaggerates differences between layers. The slab's free faces can set its gap. The melt's height is fixed by an assumed volume for each oxide, which the added thickness mostly repeats.", "note": "This is one small glass. Its step scatters from glass to glass by 0.6 to 1.2 V, depending on the layer, so only the mean of many is a prediction. A state's shares are as the DFT code divides it among the atoms, and another division would give other shares.", "zero_of_the_shifts": "The blank only adds HfO₂ to HfO₂, which should shift nothing, yet its vacuum step lies 0.26 ± 0.05 V from that of the stack with no layer, for an unknown cause. So the zero of these shifts is unsure by about that much, and those from the blank were mostly more negative than the measured ones.", "threshold_shift_of_all_cells_V": {"mean": -0.817, "standard_error": 0.097, "cells": 127, "mean_from_the_stack_with_no_layer": -0.553}, "r2SCAN": {"vacuum_step_hafnia_less_silica_eV": -2.292, "slab_gap_eV": 3.642, "highest_filled_state_shares": {"O": 0.94, "Si": 0.04, "Hf": 0.0, "P": 0.0, "Ba": 0.02}, "lowest_empty_state_shares": {"O": 0.4, "Si": 0.0, "Hf": 0.6, "P": 0.0, "Ba": 0.0}, "threshold_shift_V": 0.589, "largest_force_left_eV_per_angstrom": 0.108, "dopants": {"Ba": {"effective_coordination_number": 4.95, "oxygen_bond_angstrom": 2.597, "share_of_its_oxygens_on_Si": 0.2, "share_of_its_oxygens_on_Hf": 0.7}, "P": {"effective_coordination_number": 3.94, "oxygen_bond_angstrom": 1.537, "share_of_its_oxygens_on_Si": 0.09, "share_of_its_oxygens_on_Hf": 0.83}}, "Si_O_Si_bridges": 46, "oxygens_on_one_Si": 5, "O_O_bonds": 0}, "structure_from_the_learned_potentials": {"cell_angstrom": [10.5, 10.5, 30.0], "elements": "O O O O O Si Si Si Si O Si Si O O O O O O O O Si Si O O Si Si O O O O Si O O Si Si O O Si O O Si Si Si Si O Si O O O O O O Si Si O O O Si O O O O O Si O O O O O Si O O Hf O Hf Hf Hf Hf O O O O O O O O O O O Hf O O O O O O O O O O O O O O Hf Hf Hf O O O O O Hf Hf Hf O O O O O Hf Hf Hf Hf Hf Hf O Hf O Hf Hf O O O O O Hf Hf O O Hf O O O O O O O O O O O O O P P P O Ba Ba O O P O O O O P P", "tags": "0110100111100100111001010110001111000011111110111000011100000000001110012211112111212112212221211212122112122121212112121221222211221111212221121111111111111111111111111", "positions_angstrom": [[1.5, 6.109, 8.543], [9.69, 2.076, 11.843], [10.458, 10.001, 11.818], [9.453, 1.032, 5.216], [10.389, 7.483, 12.52], [4.208, 8.184, 6.222], [9.647, 2.476, 6.011], [8.438, 5.88, 10.972], [0.639, 8.551, 11.537], [3.598, 9.294, 10.235], [7.717, 3.748, 9.41], [3.072, 6.487, 8.41], [7.533, 4.379, 7.913], [9.305, 4.833, 11.931], [8.498, 3.562, 5.598], [2.8, 2.696, 7.536], [2.346, 1.735, 9.847], [1.063, 3.728, 11.044], [4.976, 8.112, 11.893], [9.347, 2.106, 7.574], [7.524, 4.675, 6.326], [9.99, 3.532, 11.165], [7.769, 8.031, 7.655], [3.574, 3.836, 11.177], [6.704, 9.218, 7.685], [0.168, 6.98, 8.925], [7.567, 7.043, 11.747], [3.265, 4.152, 5.451], [8.193, 6.123, 5.942], [9.105, 8.671, 5.415], [2.352, 2.716, 11.165], [6.841, 1.946, 12.892], [9.554, 0.595, 9.619], [6.758, 1.368, 11.372], [9.963, 10.041, 5.728], [0.976, 9.902, 5.208], [5.645, 8.907, 6.5], [2.952, 1.328, 8.4], [5.383, 0.562, 11.086], [2.358, 1.867, 12.486], [6.027, 6.979, 12.276], [3.458, 7.856, 11.161], [9.445, 0.589, 11.215], [3.854, 5.102, 12.129], [9.444, 6.357, 9.798], [2.338, 2.895, 5.979], [7.9, 0.198, 11.451], [3.646, 6.81, 9.871], [7.26, 5.01, 10.3], [3.351, 7.867, 7.575], [0.69, 3.065, 5.847], [9.98, 10.101, 7.35], [4.397, 5.188, 6.089], [4.85, 10.171, 9.805], [5.984, 9.211, 9.141], [5.419, 5.515, 12.0], [5.934, 4.643, 5.886], [2.359, 10.478, 5.823], [3.961, 5.355, 7.658], [3.424, 9.337, 5.402], [2.252, 0.192, 7.456], [2.692, 1.472, 5.229], [4.458, 0.77, 8.664], [8.807, 7.499, 6.548], [10.143, 7.243, 7.411], [4.354, 6.725, 5.474], [0.618, 8.188, 9.94], [9.304, 3.54, 9.697], [6.999, 2.422, 10.099], [9.003, 0.622, 8.132], [7.481, 0.161, 7.702], [3.0, 6.438, 12.126], [3.901, 4.975, 24.363], [5.051, 3.224, 24.788], [7.971, 8.272, 20.578], [2.856, 1.446, 20.674], [6.939, 1.534, 14.842], [10.081, 6.901, 14.363], [10.301, 3.234, 24.792], [1.236, 8.433, 19.203], [4.022, 2.985, 21.05], [1.232, 2.939, 21.084], [2.609, 3.232, 24.738], [9.299, 3.41, 20.983], [5.371, 4.976, 22.974], [7.805, 4.541, 18.746], [9.226, 9.75, 20.092], [5.37, 8.477, 22.971], [10.297, 10.233, 24.787], [2.634, 8.571, 20.691], [7.855, 10.231, 24.737], [7.897, 8.481, 22.78], [5.372, 1.479, 22.969], [1.404, 10.384, 20.975], [2.606, 10.229, 24.734], [3.91, 10.27, 20.403], [4.147, 1.8, 17.022], [2.65, 1.484, 22.779], [2.378, 2.029, 18.853], [2.648, 8.483, 22.775], [6.743, 6.584, 21.131], [5.048, 10.228, 24.784], [5.046, 6.726, 24.786], [6.555, 9.793, 20.953], [5.357, 9.214, 19.29], [1.236, 10.234, 23.261], [0.255, 10.203, 19.108], [7.899, 4.98, 22.782], [10.297, 6.73, 24.788], [5.079, 4.101, 18.686], [7.854, 6.734, 24.737], [3.735, 4.582, 13.759], [6.49, 3.228, 23.262], [3.182, 3.559, 17.887], [1.239, 3.234, 23.263], [1.649, 6.807, 21.173], [4.202, 7.682, 19.906], [7.901, 1.483, 22.781], [9.598, 8.56, 15.321], [7.858, 3.231, 24.739], [4.548, 4.709, 20.621], [3.899, 8.477, 24.36], [9.149, 8.48, 24.365], [8.041, 5.052, 20.651], [6.485, 6.727, 23.263], [9.152, 4.98, 24.366], [2.605, 6.732, 24.73], [3.904, 1.477, 24.363], [9.414, 6.615, 20.221], [6.543, 4.379, 17.322], [6.487, 10.229, 23.262], [0.12, 8.483, 22.975], [4.523, 4.359, 16.171], [6.458, 3.772, 21.05], [6.994, 8.204, 18.901], [0.238, 4.257, 19.177], [9.153, 1.483, 24.366], [0.851, 6.208, 19.476], [0.122, 1.486, 22.975], [2.65, 4.978, 22.777], [1.234, 6.732, 23.259], [0.611, 0.05, 15.02], [1.477, 6.423, 15.036], [0.12, 4.982, 22.973], [1.129, 6.442, 17.51], [2.827, 4.97, 19.373], [8.582, 0.37, 15.232], [6.075, 7.109, 13.978], [4.939, 2.492, 14.512], [9.979, 10.16, 17.233], [10.062, 5.321, 15.88], [8.249, 6.003, 14.237], [1.841, 4.278, 16.519], [2.183, 8.652, 12.011], [1.026, 5.558, 16.257], [4.745, 3.955, 14.706], [0.033, 3.08, 20.128], [4.177, 9.736, 17.522], [7.564, 1.542, 20.048], [2.921, 0.084, 13.828], [7.158, 2.849, 16.282], [10.24, 1.768, 19.385], [9.859, 10.081, 15.675], [6.197, 4.621, 14.38], [5.634, 0.263, 15.738], [6.734, 6.146, 16.262], [6.003, 0.587, 18.259], [6.848, 6.029, 14.756], [4.944, 0.511, 17.124]]}, "structure_after_r2SCAN": {"cell_angstrom": [10.5, 10.5, 30.0], "elements": "O O O O O Si Si Si Si O Si Si O O O O O O O O Si Si O O Si Si O O O O Si O O Si Si O O Si O O Si Si Si Si O Si O O O O O O Si Si O O O Si O O O O O Si O O O O O Si O O Hf O Hf Hf Hf Hf O O O O O O O O O O O Hf O O O O O O O O O O O O O O Hf Hf Hf O O O O O Hf Hf Hf O O O O O Hf Hf Hf Hf Hf Hf O Hf O Hf Hf O O O O O Hf Hf O O Hf O O O O O O O O O O O O O P P P O Ba Ba O O P O O O O P P", "tags": "0110100111100100111001010110001111000011111110111000011100000000001110012211112111212112212221211212122112122121212112121221222211221111212221121111111111111111111111111", "positions_angstrom": [[1.5, 6.109, 8.543], [9.726, 2.07, 11.831], [10.49, 9.991, 11.796], [9.453, 1.032, 5.216], [10.385, 7.419, 12.359], [4.208, 8.184, 6.222], [9.647, 2.476, 6.011], [8.469, 5.883, 10.974], [0.654, 8.546, 11.472], [3.625, 9.292, 10.273], [7.758, 3.742, 9.393], [3.072, 6.487, 8.41], [7.533, 4.379, 7.913], [9.366, 4.855, 11.952], [8.498, 3.562, 5.598], [2.8, 2.696, 7.536], [2.323, 1.707, 9.842], [1.097, 3.74, 11.054], [4.984, 8.078, 11.92], [9.347, 2.106, 7.574], [7.524, 4.675, 6.326], [10.028, 3.534, 11.169], [7.769, 8.031, 7.655], [3.606, 3.806, 11.081], [6.704, 9.218, 7.685], [0.177, 6.99, 8.912], [7.569, 7.02, 11.763], [3.265, 4.152, 5.451], [8.193, 6.123, 5.942], [9.105, 8.671, 5.415], [2.372, 2.704, 11.141], [6.937, 1.959, 12.809], [9.59, 0.609, 9.605], [6.808, 1.352, 11.31], [9.963, 10.041, 5.728], [0.976, 9.902, 5.208], [5.645, 8.907, 6.5], [2.952, 1.328, 8.4], [5.419, 0.56, 11.068], [2.385, 1.891, 12.478], [6.025, 6.927, 12.277], [3.475, 7.827, 11.166], [9.482, 0.584, 11.197], [3.874, 5.047, 12.064], [9.459, 6.374, 9.798], [2.338, 2.895, 5.979], [7.937, 0.168, 11.413], [3.659, 6.806, 9.866], [7.309, 4.981, 10.319], [3.351, 7.867, 7.575], [0.69, 3.065, 5.847], [9.98, 10.101, 7.35], [4.397, 5.188, 6.089], [4.86, 10.167, 9.798], [5.986, 9.201, 9.14], [5.437, 5.467, 11.954], [5.934, 4.643, 5.886], [2.359, 10.478, 5.823], [3.961, 5.355, 7.658], [3.424, 9.337, 5.402], [2.252, 0.192, 7.456], [2.692, 1.472, 5.229], [4.458, 0.77, 8.664], [8.807, 7.499, 6.548], [10.143, 7.243, 7.411], [4.354, 6.725, 5.474], [0.636, 8.231, 9.872], [9.345, 3.562, 9.704], [7.052, 2.389, 10.032], [9.003, 0.622, 8.132], [7.481, 0.161, 7.702], [3.024, 6.386, 12.116], [3.776, 4.64, 24.172], [4.926, 2.889, 24.596], [7.835, 7.946, 20.371], [2.746, 1.13, 20.475], [6.987, 1.32, 14.692], [10.098, 6.635, 14.123], [10.176, 2.899, 24.6], [1.151, 8.106, 18.998], [3.917, 2.648, 20.898], [1.13, 2.603, 20.9], [2.484, 2.897, 24.547], [9.21, 3.084, 20.811], [5.247, 4.641, 22.782], [7.736, 4.202, 18.598], [9.101, 9.404, 19.847], [5.246, 8.142, 22.78], [10.173, 9.898, 24.595], [2.519, 8.247, 20.497], [7.731, 9.896, 24.546], [7.773, 8.146, 22.588], [5.248, 1.144, 22.778], [1.29, 10.052, 20.788], [2.482, 9.894, 24.543], [3.785, 9.95, 20.17], [4.086, 1.479, 16.802], [2.526, 1.149, 22.588], [2.304, 1.72, 18.655], [2.524, 8.148, 22.583], [6.619, 6.241, 20.942], [4.924, 9.893, 24.593], [4.921, 6.391, 24.595], [6.429, 9.456, 20.75], [5.234, 8.896, 19.06], [1.112, 9.899, 23.07], [0.15, 9.873, 18.907], [7.775, 4.645, 22.591], [10.172, 6.395, 24.596], [5.021, 3.741, 18.525], [7.73, 6.399, 24.546], [3.756, 4.435, 13.658], [6.365, 2.893, 23.071], [3.133, 3.241, 17.686], [1.115, 2.899, 23.072], [1.521, 6.482, 20.977], [4.085, 7.372, 19.703], [7.776, 1.148, 22.59], [9.651, 8.305, 15.088], [7.734, 2.896, 24.547], [4.458, 4.363, 20.43], [3.774, 8.142, 24.169], [9.025, 8.146, 24.174], [7.946, 4.726, 20.486], [6.361, 6.392, 23.071], [9.028, 4.645, 24.175], [2.48, 6.398, 24.539], [3.78, 1.142, 24.171], [9.293, 6.29, 20.043], [6.487, 4.1, 17.168], [6.363, 9.894, 23.07], [-0.004, 8.148, 22.784], [4.508, 4.096, 16.044], [6.365, 3.424, 20.878], [6.86, 7.857, 18.708], [0.148, 3.926, 18.997], [9.028, 1.148, 24.175], [0.721, 5.892, 19.276], [-0.002, 1.151, 22.784], [2.525, 4.643, 22.586], [1.11, 6.397, 23.067], [0.661, -0.185, 14.863], [1.469, 6.175, 14.877], [-0.004, 4.647, 22.782], [0.952, 6.078, 17.309], [2.762, 4.64, 19.174], [8.622, 0.124, 15.017], [6.024, 6.984, 13.987], [4.963, 2.301, 14.339], [9.965, 9.865, 17.023], [10.07, 4.918, 15.54], [8.201, 5.9, 14.191], [1.841, 3.991, 16.306], [2.183, 8.598, 11.99], [0.979, 5.233, 16.021], [4.766, 3.759, 14.565], [-0.066, 2.752, 19.942], [4.168, 9.416, 17.241], [7.476, 1.22, 19.862], [2.998, 0.036, 13.718], [7.168, 2.586, 16.154], [10.146, 1.436, 19.214], [9.891, 9.82, 15.457], [6.204, 4.466, 14.308], [5.664, 0.024, 15.535], [6.69, 5.938, 16.232], [5.934, 0.289, 18.07], [6.813, 5.888, 14.724], [4.922, 0.213, 16.898]]}, "run_times": ["melt and quench of 2 cells with the learned potential PET-MAD, 64 runs (169 atoms): 2,009 to 7,471 s each on 4 vCPUs (AMD EPYC, Intel Xeon).", "r²SCAN relaxation, 128 runs (169 atoms): 152 to 1,384 s each on 16 vCPUs (AMD EPYC, Intel Xeon).", "HSE06 single point, 4 runs (169 atoms): 619 to 763 s each on 16 vCPUs (AMD EPYC)."]}